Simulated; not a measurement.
{"formula": "Ru4Al3Ge", "space_group": "Pmmm", "property": "electric field gradients and quadrupole couplings", "method": {"name": "r²SCAN", "program": "dft", "known_error": "In our tests on 74 crystals, 83 quadrupole couplings of various elements lay typically 10% from the measured ones, and within 25% four times in five, though small ones can be far off."}, "notes": ["The gradients are for atoms at rest. Vzz is the tensor's principal value of largest size. A coupling is the size of eQVzz/h, for the isotope's tabulated quadrupole moment Q (Stone, IAEA, INDC(NDS)-0833, 2021). A site's number counts its element's sites in the structure's order."], "caution": "Some of these results are doubtful; see the notes after them.", "values": {"sites": {"Ru1": {"Vzz_1e21_V_per_m2": -1.78, "asymmetry": 0.74, "isotope": "101Ru", "quadrupole_coupling_size_MHz": 19.8, "highest_NQR_line_MHz": 5.47}, "Ru2": {"Vzz_1e21_V_per_m2": -3.14, "asymmetry": 0.5, "isotope": "101Ru", "quadrupole_coupling_size_MHz": 35.0, "highest_NQR_line_MHz": 10.0}, "Ru3": {"Vzz_1e21_V_per_m2": -1.77, "asymmetry": 0.21, "isotope": "101Ru", "quadrupole_coupling_size_MHz": 19.7, "highest_NQR_line_MHz": 5.85}, "Al1": {"Vzz_1e21_V_per_m2": -0.43, "asymmetry": 0.27, "Vzz_axis": "along b", "isotope": "27Al", "quadrupole_coupling_size_MHz": 1.53, "highest_NQR_line_MHz": 0.452}, "Al2": {"Vzz_1e21_V_per_m2": -0.47, "asymmetry": 0.1, "Vzz_axis": "along a", "isotope": "27Al", "quadrupole_coupling_size_MHz": 1.66, "highest_NQR_line_MHz": 0.496}, "Ge": {"Vzz_1e21_V_per_m2": -2.65, "asymmetry": 0.61, "isotope": "73Ge", "quadrupole_coupling_size_MHz": 12.5, "highest_NQR_line_MHz": 2.03}}}, "structure": {"cell": {"a": 2.987, "b": 4.218, "c": 8.432}, "sites": [["Ru", "1a", 0, 0, 0], ["Ru", "1c", 0, 0, 0.5], ["Ru", "2r", 0, 0.5, 0.2563], ["Al", "1f", 0.5, 0.5, 0], ["Al", "2s", 0.5, 0, 0.2441], ["Ge", "1h", 0.5, 0.5, 0.5]], "relaxed_in": "r²SCAN", "starting_structure": "a calculated one from the Alexandria database"}, "ground_state": {"method": "r²SCAN", "program": "dft", "energy_above_hull_meV_per_atom": 1, "magnetic_order": "none"}, "notes_on_the_results": {"notes": ["By Löwdin's projections, Al1's p orbital along the axis of Vzz holds 0.71 electrons, and the two across it 0.71 each on average; Al2's p orbital along the axis of Vzz holds 0.73 electrons, and the two across it 0.69 each on average. These counts move charge from anions to cations, so they compare only between sites with like neighbours, and to about 0.03 electron. In our tests an imbalance of under 0.2 electron followed the gradient poorly.", "At Ru1, Ru2, Ru3 and Ge, a coarser mesh of k-points may change the gradient by up to a quarter, or by 0.04 × 10²¹ V/m² where it is small."]}, "run_times": {"this_property": ["r²SCAN single point with electric field gradients, 2 runs (8 atoms): 11 s (1,728 k-points) and 19 s (3,640 k-points) on 16 vCPUs (AMD EPYC).", "r²SCAN single point (8 atoms, 840 k-points): 25 s on 4 vCPUs (AMD EPYC).", "Together these used 9.7 vCPU-minutes."]}}